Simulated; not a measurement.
{"formula": "Fr2NaCrCl6", "space_group": "Fm-3m", "property": "magnetic ground state among collinear orders", "method": {"name": "r²SCAN+U+rVV10 (U = 1 eV on Cr)", "program": "dft", "known_error": "On oxides and halides with a U in our tests, it told rightly whether a magnet has a net moment or is an antiferromagnet in 158 of 184, missed measured ordered moments by 0.3 μB on average, and gave an order to 10 of 11 that really have none."}, "notes": ["The moments are spins alone, and a site's is that within a sphere whose radius is about 0.4 of its atom's shortest bond.", "The values with spin–orbit coupling rest on a further run, with no atom moved and the spins started along c. All the others leave it out.", "Nearly all the compounds of Fr from which the hull is built are copies of like elements' compounds, so a missing competing phase is likelier than usual.", "In our tests on five chlorides and bromides, the gap in r²SCAN with a U was up to 1.5 eV too narrow."], "caution": "Some of these results are doubtful; see the notes after them.", "structure": {"cell": {"a": 10.304}, "sites": [["Fr", "8c", 0.25, 0.25, 0.25], ["Na", "4a", 0, 0, 0], ["Cr", "4b", 0.5, 0.5, 0.5], ["Cl", "24e", 0.2697, 0, 0]], "relaxed_in": "r²SCAN+U+rVV10 (U = 1 eV on Cr)", "starting_structure": "a guess, made by putting other elements into another crystal's structure, with its cell estimated from like compounds, by learned potentials and a fit to DFT's volumes"}, "values": {"magnetic_order": "antiferromagnetic", "kind_of_order_is_decided_in_this_method": true, "net_moment_μB_per_formula_unit": 0.0, "site_moments_μB": {"Cr": [2.75, -2.75]}, "with_spin_orbit": {"sizes_of_spin_moments_μB": {"Cr": 2.75}}, "without_it_on_the_same_k_points": {"sizes_of_spin_moments_μB": {"Cr": 2.75}}, "list_of_orders": [{"order": "the ground state's order (spins opposed in 2/3 of the Cr–Cr pairs at 7.29 Å)", "energy_meV_per_magnetic_atom": -1.1}, {"order": "spins opposed in half of the Cr–Cr pairs at 7.29 Å", "energy_meV_per_magnetic_atom": -0.8}, {"order": "parallel spins", "energy_meV_per_magnetic_atom": 0}, {"order": "no moments", "energy_meV_per_magnetic_atom": 3589}]}, "ground_state": {"method": "r²SCAN+U+rVV10", "program": "dft", "energy_above_hull_meV_per_atom": 0}, "notes_on_the_results": {"notes": ["By their coarse meshes of k-points, the list's energies can be several meV off.", "Spins are opposed in 2/3 of the Cr–Cr pairs at 7.29 Å and in none at 10.30 Å. The spins form alternating (100) layers, 5.2 Å apart. With its spins parallel, the net moment is 3.00 μB per formula unit, which counts the spin outside the spheres too. The spins lie 7.3 Å or more apart and hardly couple, so they would be paramagnetic at all but the lowest temperatures.", "This is the lowest state found from four collinear starts. The list's distances and energies, per Cr, are from rougher runs with fewer k-points, on the structure relaxed from parallel spins. With the full k-points, and relaxed only where that promised a gain, this state lies 1.0 meV per Cr below parallel spins. Relaxing this order promised next to no gain, so its structure is the one to which the parallel start relaxed. In the list, the state at +3589 is a metal."]}}